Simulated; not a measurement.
{"formula": "SnGeOF2", "space_group": "C2/m", "property": "electronic permittivity and Born charges", "method": {"name": "HSE06 perturbation theory, with the ions held, on the structure from r²SCAN+rVV10", "program": "dft", "known_error": "In our tests of HSE06 on 19 crystals without moments, the electronic permittivity was typically 2% from the measured one, and at worst 35% too low."}, "notes": ["The indices and the reflectance, at normal incidence, hold well below the gap and above the vibrations, and the polarisability is by Clausius and Mossotti's relation. A single permittivity is a mean over directions, and the single index and the reflectance follow from the mean electronic permittivity. The principal indices are listed lowest first, and the birefringence is their spread.", "Tensors have x along a and y in the plane of a and b, and a Born tensor is that of the atom at its site's listed position, with a row for each direction of the field.", "The structure's stability wasn't tested in HSE06.", "The values leave out spin–orbit coupling.", "The remaining notes are on the crystal's structure and ground state.", "The gap in r²SCAN+rVV10 is typically 20 to 30% too narrow, by our tests."], "values": {"electronic_permittivity": 3.86, "refractive_index": 1.97, "principal_refractive_indices": [1.89, 1.965, 2.04], "birefringence": 0.151, "reflectance_below_the_gap": 0.106, "electronic_polarisability_Å3_per_formula_unit": 9.94, "electronic_permittivity_tensor": [[3.7, 0, 0.24], [0, 3.86, 0], [0.24, 0, 4.03]], "born_charges_e": [{"site": "Sn", "mean": 2.9, "tensor": [[2.91, 0, -0.41], [0, 3.12, 0], [-0.43, 0, 2.68]]}, {"site": "Ge", "mean": 2.63, "tensor": [[2.75, 0, 0.3], [0, 2.36, 0], [0.56, 0, 2.78]]}, {"site": "O", "mean": -2.35, "tensor": [[-2.05, 0, -1.35], [0, -2.41, 0], [-1.93, 0, -2.59]]}, {"site": "F", "mean": -1.59, "tensor": [[-1.8, 0.51, 0.73], [0.66, -1.53, -0.59], [0.9, -0.63, -1.43]]}]}, "structure": {"cell": {"a": 8.972, "b": 7.93, "c": 4.856, "beta": 99.46}, "sites": [["Sn", "4g", 0, 0.2106, 0], ["Ge", "4i", 0.2717, 0, 0.5016], ["O", "4i", 0.1117, 0, 0.2104], ["F", "8j", 0.1771, 0.1693, 0.6989]], "relaxed_in": "r²SCAN+rVV10", "starting_structure": "a calculated one, made by putting other elements into a structure from the Materials Project or the Crystallography Open Database and relaxing it with the learned potential PET-OMat"}, "ground_state": {"method": "r²SCAN+rVV10", "program": "dft", "energy_above_hull_meV_per_atom": 85, "magnetic_order": "none"}, "run_times": {"this_property": ["HSE06 single point (10 atoms, 18 k-points): 10 s on 16 vCPUs (Intel Xeon).", "HSE06 DFPT permittivity and Born charges with their ground state (10 atoms, 18 k-points, further k-points of its own for the field's response): 2.2 min on 16 vCPUs (Intel Xeon).", "Together these used 38 vCPU-minutes."]}}